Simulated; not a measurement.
{"formula": "CaAlSiH", "space_group": "P3m1", "property": "Seebeck coefficient against doping and temperature", "of": {"carriers": "holes"}, "method": {"name": "Boltzmann equation at a constant relaxation time, on HSE06's bands with spin–orbit coupling, as our own script fitted them to its levels and r²SCAN's", "program": "The DFT code and BoltzTraP2 26.3.1", "known_error": "In our tests on 16 doped crystals with gaps under 1 eV in r²SCAN, it missed 66 measured coefficients by 20 μV/K in the median, and nine in ten by under 70."}, "notes": ["BoltzTraP2 interpolated the bands from 381 k-points that symmetry leaves distinct, and misses further points near the edges by about 1 meV.", "Each mass is that of one parabolic band with as many holes and the same conductivity or Seebeck coefficient. Those are of the holes alone, and count the undoped crystal's own among them.", "The values without an axis are for grains of all orientations side by side.", "While one sign of carrier conducts, the coefficient depends on how the relaxation time changes with energy, and not on its length. The second set of values has scattering in proportion to the density of states, which in doped crystals missed measurements by more, nearly always falling short, and sometimes had the wrong sign.", "Doping only moves the Fermi level in the static crystal's bands, which is crude at 10²¹ per cm³. Phonon drag and polarons are left out, and whether the crystal can be so doped or so heated isn't calculated."], "caution": "Some of these results are doubtful; see the notes after them.", "values": {"net_doping_per_cm3": [1e+18, 1e+19, 1e+20, 1e+21], "seebeck_coefficient_microvolt_per_K": {"300 K": [385, 198, 68, null], "600 K": [488, 294, 134, 68], "900 K": [383, 365, 195, 104]}, "seebeck_coefficient_with_scattering_by_density_of_states_microvolt_per_K": {"300 K": [328, 146, 32, null], "600 K": [420, 227, 71, 14], "900 K": [425, 282, 109, 19]}, "seebeck_coefficient_by_axis_microvolt_per_K": {"a": {"300 K": [390, 202, 71, null], "600 K": [494, 300, 138, 70], "900 K": [354, 371, 201, 103]}, "c": {"300 K": [374, 187, 59, null], "600 K": [472, 278, 120, 60], "900 K": [477, 347, 177, 106]}}, "conductivity_over_relaxation_time_1e18_per_ohm_m_s": {"300 K": [0.064, 0.62, 5.5, null], "600 K": [0.058, 0.58, 5.3, 46], "900 K": [0.068, 0.54, 5.1, 44]}, "conductivity_over_relaxation_time_by_axis_1e18_per_ohm_m_s": {"a": {"300 K": [0.066, 0.65, 6.1, null], "600 K": [0.063, 0.62, 5.9, 55], "900 K": [0.077, 0.6, 5.8, 53]}, "c": {"300 K": [0.06, 0.57, 4.2, null], "600 K": [0.049, 0.48, 3.9, 26], "900 K": [0.048, 0.41, 3.6, 26]}}, "undoped_seebeck_coefficient_microvolt_per_K": {"600 K": -249, "900 K": -202}, "undoped_seebeck_coefficient_with_scattering_by_density_of_states_microvolt_per_K": {"600 K": 394, "900 K": 204}, "undoped_seebeck_coefficient_by_axis_microvolt_per_K": {"a": {"600 K": -359, "900 K": -270}, "c": {"600 K": 338, "900 K": 179}}, "undoped_conductivity_over_relaxation_time_1e18_per_ohm_m_s": {"600 K": 0.0014, "900 K": 0.045}, "undoped_conductivity_over_relaxation_time_by_axis_1e18_per_ohm_m_s": {"a": {"600 K": 0.0018, "900 K": 0.058}, "c": {"600 K": 0.00068, "900 K": 0.02}}, "undoped_carriers_of_each_sign_per_cm3": {"600 K": 9900000000000000.0, "900 K": 3.3e+17}, "fermi_level_below_the_valence_band_top_eV": {"300 K": [-0.05, 0.02, 0.16, null], "600 K": [-0.16, -0.03, 0.14, 0.49], "900 K": [-0.29, -0.11, 0.1, 0.46]}, "conductivity_mass_in_electron_masses": {"300 K": [0.44, 0.45, 0.52, null], "600 K": [0.48, 0.49, 0.53, 0.62], "900 K": [0.52, 0.52, 0.55, 0.64]}, "seebeck_mass_in_electron_masses": {"300 K": [0.43, 0.44, 0.5, null], "600 K": [0.48, 0.49, 0.56, 1.2], "900 K": [0.57, 0.58, 0.66, 1.3]}, "highest_power_factor_over_relaxation_time_1e10_W_per_m_K2_s": {"300 K": 5.4, "600 K": 21, "900 K": 48}, "doping_at_that_power_factor_per_cm3": {"300 K": 8e+20, "600 K": 1e+21, "900 K": 1e+21}, "seebeck_coefficient_at_that_power_factor_microvolt_per_K": {"300 K": 37, "600 K": 68, "900 K": 104}, "with_a_coefficient_of_at_least_100_microvolt_per_K": {"highest_power_factor_over_relaxation_time_1e10_W_per_m_K2_s": {"300 K": 2.8, "600 K": 12}, "doping_at_that_power_factor_per_cm3": {"300 K": 3e+19, "600 K": 2e+20}, "seebeck_coefficient_at_that_power_factor_microvolt_per_K": {"300 K": 121, "600 K": 100}}, "gap_of_these_bands_eV": 0.89}, "structure": {"cell": {"a": 4.126, "c": 4.732}, "sites": [["Ca", "1a", 0, 0, 0], ["Al", "1b", "1/3", "2/3", 0.4578], ["Si", "1c", "2/3", "1/3", 0.5671], ["H", "1b", "1/3", "2/3", 0.0916]], "relaxed_in": "r²SCAN", "starting_structure": "a calculated one from the Materials Project"}, "ground_state": {"method": "r²SCAN", "program": "dft", "energy_above_hull_meV_per_atom": 5, "magnetic_order": "none"}, "notes_on_the_results": {"notes": ["The bands are r²SCAN's, corrected by a fit to HSE06's own levels at 67 k-points. Near the edges the fit misses a point that is left out of it by about 2 meV, on average.", "The bands have a gap of 0.89 eV, against a gap of 0.64 eV in r²SCAN with spin–orbit coupling.", "Within 0.3 eV of their top, the valence bands have maxima at A (one valley). Valleys with a barrier of under 15 meV between them count as one.", "The undoped crystal's own electrons and holes change the coefficient by 10 μV/K or more up to 10¹⁸ per cm³ at 900 K, and the second set's often at heavier doping and lower temperature too. Those values hang on the gap, and on giving electrons and holes the same relaxation time.", "The undoped values hang on the gap, and the coefficient above all on the assumption that electrons and holes have the same relaxation time. At 600 and 900 K the two sets disagree even in its sign, so the bands alone don't settle it. At 600 K they hold only for a perfect crystal, since a real one's defects can outnumber so few carriers. At 300 K the gap is too wide for the sums to give them.", "A null Seebeck coefficient at one doping is where the Fermi level would lie over 0.5 eV beyond the gap, which wasn't calculated.", "The highest power factor is sought among the dopings of 10¹⁷ to 10²¹ per cm³ that give the coefficient the carriers' own sign, and leave the Fermi level within 0.5 eV of the gap. At 600 and 900 K it is still rising at one of those limits. At 300 and 600 K its coefficient is under 100 μV/K in size, so the carriers' own conduction of heat would leave a poor thermoelectric.", "The remaining notes are on the crystal's structure and ground state.", "At its size, the gap in r²SCAN is typically 20 to 40% too narrow, by our tests, and can be under half the real one."]}, "run_times": {"this_property": ["r²SCAN+SOC single point with band energies, 4 runs (4 atoms, 288 k-points): from 11 s (bands at 4 k-points) to 29 s (bands at 81 k-points) on 4 vCPUs (Intel Xeon), summing to 75 s.", "r²SCAN+SOC single point with band energies, 2 runs (4 atoms, 288 k-points): 12 s (bands at 169 k-points) and 14 s (bands at 164 k-points) on 16 vCPUs (Intel Xeon).", "Gaussian-process model of a hybrid's correction to the bands, 3 runs: 1 to 3 s each on 4 vCPUs (AMD EPYC), summing to 5 s.", "HSE06+SOC single point with band energies, 2 runs (4 atoms, 5×5×5 k-mesh, light settings): 48 s (bands at 28 k-points) and 56 s (bands at 20 k-points) on 16 vCPUs (Intel Xeon).", "BoltzTraP2, band interpolation and Boltzmann transport (4 atoms, 8 bands, 381 irreducible k-points): 8 s on 4 vCPUs (AMD EPYC).", "BoltzTraP2, band interpolation and search for valleys (4 atoms, 8 bands, 381 irreducible k-points): 6 s on 4 vCPUs (AMD EPYC).", "Together these used 41 vCPU-minutes."]}}